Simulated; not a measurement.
{"series": "Exchange of Me-amd in M(Me-amd) with H2O, in the gas", "what_changes": "the central atom, M", "about": "These values are gathered from the members' own records, and the series may have further members that aren't given here. A pair of members is compared in the methods that have both. The methods disagree on it if two put it in opposite orders, each by more than any stated margin, and it's otherwise too close to tell if one is within that margin. Signs are counted likewise. A percentage is null where the mean size is within the margin. Agreement between methods doesn't show that they're right.", "quantities": [{"quantity": "the reaction's enthalpy at 298 K, in kJ/mol", "methods_and_checks": ["Single points, in Gaussian bases, on PBE0-D3(BJ) structures, with shared vibrational and spin–orbit terms. CCSD(T) is in a triple-zeta basis, with MP2's correction to quadruple zeta. A member may never have been made. The check that follows covers only the members that are marked as within it. On 30 measured exchange enthalpies (nearly all the mean, per ligand, of replacing all of a centre's halides, methyls or hydrides with HF or water), ωB97M-V is off by a mean of 5 kJ/mol (11%), and passes the marks that were set beforehand."], "members": [{"member": "Li(Me-amd)", "ωB97M-V": 33.7, "PBE0-D3(BJ)": 40.3, "r²SCAN-D4": 38.6, "ωB97M(2)": 35.0, "CCSD(T)": 38.7}, {"member": "Cu(Me-amd)", "note": "CCSD(T) is unsure for Cu(OH), whose T1 diagnostic is 0.041.", "ωB97M-V": 39.4, "PBE0-D3(BJ)": 41.6, "r²SCAN-D4": 36.4, "ωB97M(2)": 46.1, "CCSD(T)": 60.2}, {"member": "Ag(Me-amd)", "ωB97M-V": 48.2, "PBE0-D3(BJ)": 49.1, "r²SCAN-D4": 47.1, "ωB97M(2)": 52.0, "CCSD(T)": 57.2}, {"member": "Ga(Me-amd)", "ωB97M-V": -11.7, "PBE0-D3(BJ)": -3.7, "r²SCAN-D4": -6.2, "ωB97M(2)": -9.3, "CCSD(T)": -4.5}, {"member": "In(Me-amd)", "ωB97M-V": 14.1, "PBE0-D3(BJ)": 18.5, "r²SCAN-D4": 17.0, "ωB97M(2)": 16.5, "CCSD(T)": 21.1}], "agreement": {"margin": 4.0, "all methods": {"on_each_member's_sign": {"agree": 4, "disagree": 0, "too_close_to_tell": 1}, "on_each_pair's_order": {"agree": 8, "disagree": 0, "too_close_to_tell": 2}}, "PBE0-D3(BJ) against ωB97M-V": {"on_each_member's_sign": {"agree": 4, "disagree": 0, "too_close_to_tell": 1}, "on_each_pair's_order": {"agree": 9, "disagree": 0, "too_close_to_tell": 1}, "mean_difference": 4.42, "mean_absolute_difference_as_percent_of_the_mean_size": 15.0, "mean_absolute_difference_in_changes_between_members_as_percent_of_their_mean_size": 12.8}, "r²SCAN-D4 against ωB97M-V": {"on_each_member's_sign": {"agree": 5, "disagree": 0}, "on_each_pair's_order": {"agree": 9, "disagree": 0, "too_close_to_tell": 1}, "mean_difference": 1.84, "mean_absolute_difference_as_percent_of_the_mean_size": 11.8, "mean_absolute_difference_in_changes_between_members_as_percent_of_their_mean_size": 15.9}, "ωB97M(2) against ωB97M-V": {"on_each_member's_sign": {"agree": 5, "disagree": 0}, "on_each_pair's_order": {"agree": 10, "disagree": 0}, "mean_difference": 3.32, "mean_absolute_difference_as_percent_of_the_mean_size": 11.3, "mean_absolute_difference_in_changes_between_members_as_percent_of_their_mean_size": 8.4}, "CCSD(T) against ωB97M-V": {"on_each_member's_sign": {"agree": 5, "disagree": 0}, "on_each_pair's_order": {"agree": 9, "disagree": 0, "too_close_to_tell": 1}, "mean_difference": 9.8, "mean_absolute_difference_as_percent_of_the_mean_size": 33.3, "mean_absolute_difference_in_changes_between_members_as_percent_of_their_mean_size": 23.2}}}, {"quantity": "the saddle point's enthalpy over the separate reactants at 298 K, in kJ/mol", "methods_and_checks": ["Single points, in Gaussian bases, on PBE0-D3(BJ) structures, with shared vibrational and spin–orbit terms. CCSD(T) is in a triple-zeta basis, with MP2's correction to quadruple zeta. A member may never have been made. The check that follows covers only the members that are marked as within it. A check on 9 measured activation energies (of β-hydride elimination from alkyls of B, Al and Ga, and of the decay of SiH4, Si2H6 and GeH4) missed its marks, as only 5 gave a saddle in PBE0. With ωB97M-V added for such saddles, 9 of the same cases give one, and ωB97M-V is off by a mean of 10 kJ/mol (6.3%), and most on Si2H6, whose saddle lies under its products. Its changes between like molecules are 83% off, and too few are clear for a verdict. Any complex of the two reactants isn't calculated here. Where a Lewis acid meets a base such as NH3 or H2O, the barrier from their complex can be higher by 100 kJ/mol or more."], "members": [{"member": "Li(Me-amd)", "note": "The saddle lies below the separate reactants, which first bind to each other. In enthalpy the saddle lies below the separate products, so parting those takes more than this barrier.", "ωB97M-V": -65.5, "PBE0-D3(BJ)": -72.7, "r²SCAN-D4": -73.7, "ωB97M(2)": -65.4, "CCSD(T)": -65.9}, {"member": "Ag(Me-amd)", "note": "The saddle lies below the separate reactants, which first bind to each other. In enthalpy the saddle lies below the separate products, so parting those takes more than this barrier.", "ωB97M-V": -63.0, "PBE0-D3(BJ)": -69.4, "r²SCAN-D4": -75.5, "ωB97M(2)": -63.5, "CCSD(T)": -61.1}, {"member": "Ga(Me-amd)", "note": "The saddle lies below the separate reactants, which first bind to each other. In enthalpy the saddle lies below the separate products, so parting those takes more than this barrier.", "ωB97M-V": -21.5, "PBE0-D3(BJ)": -25.3, "r²SCAN-D4": -29.0, "ωB97M(2)": -19.7, "CCSD(T)": -18.1}, {"member": "In(Me-amd)", "note": "The saddle lies below the separate reactants, which first bind to each other. In enthalpy the saddle lies below the separate products, so parting those takes more than this barrier.", "ωB97M-V": -24.0, "PBE0-D3(BJ)": -29.4, "r²SCAN-D4": -33.6, "ωB97M(2)": -22.1, "CCSD(T)": -21.1}], "agreement": {"margin": 4.0, "all methods": {"on_each_member's_sign": {"agree": 4, "disagree": 0}, "on_each_pair's_order": {"agree": 4, "disagree": 0, "too_close_to_tell": 2}}, "PBE0-D3(BJ) against ωB97M-V": {"on_each_member's_sign": {"agree": 4, "disagree": 0}, "on_each_pair's_order": {"agree": 4, "disagree": 0, "too_close_to_tell": 2}, "mean_difference": -5.7, "mean_absolute_difference_as_percent_of_the_mean_size": 13.1, "mean_absolute_difference_in_changes_between_members_as_percent_of_their_mean_size": 6.5}, "r²SCAN-D4 against ωB97M-V": {"on_each_member's_sign": {"agree": 4, "disagree": 0}, "on_each_pair's_order": {"agree": 4, "disagree": 0, "too_close_to_tell": 2}, "mean_difference": -9.45, "mean_absolute_difference_as_percent_of_the_mean_size": 21.7, "mean_absolute_difference_in_changes_between_members_as_percent_of_their_mean_size": 9.6}, "ωB97M(2) against ωB97M-V": {"on_each_member's_sign": {"agree": 4, "disagree": 0}, "on_each_pair's_order": {"agree": 4, "disagree": 0, "too_close_to_tell": 2}, "mean_difference": 0.825, "mean_absolute_difference_as_percent_of_the_mean_size": 2.5, "mean_absolute_difference_in_changes_between_members_as_percent_of_their_mean_size": 5.2}, "CCSD(T) against ωB97M-V": {"on_each_member's_sign": {"agree": 4, "disagree": 0}, "on_each_pair's_order": {"agree": 4, "disagree": 0, "too_close_to_tell": 2}, "mean_difference": 1.95, "mean_absolute_difference_as_percent_of_the_mean_size": 4.9, "mean_absolute_difference_in_changes_between_members_as_percent_of_their_mean_size": 7.3}}}]}